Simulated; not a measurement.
{"formula": "Ca3Sc2Si3O12", "space_group": "Ia-3d", "property": "relaxed structure and formation energy", "method": {"name": "r²SCAN", "program": "dft", "known_error": "On oxides and halides in our tests, it missed measured formation enthalpies by 0.07 eV per atom and volumes by 1% on average. Its competing phases and elements may have used any of our builds. Put on one zero, their energies agreed within 0.13 meV per atom in nine of ten, but about one magnetic run in fifty ended in another state."}, "notes": ["A learned potential took the relaxation's first steps, and DFT finished it. No distortion of lower symmetry was looked for, except any that an order of spins or orbitals brings, so the crystal may be unstable against one.", "The hull is built from a list of measured and predicted phases of these elements, in the same method. Most of those were relaxed by a learned potential and then loosely by DFT, which in a few left the potential's cell as it was.", "In our tests the cohesive energies of 22 transition metals missed by 0.4 eV per atom on average, and a compound carries its elements' errors in proportion.", "Our list of phases has no other structure of this formula, so none was compared.", "The gap in r²SCAN is typically 20 to 30% too narrow, by our tests."], "values": {"formation_energy_eV_per_atom": -3.463, "energy_above_hull_meV_per_atom": 0, "cohesive_energy_eV_per_atom": 6.58, "band_gap_eV": 4.77, "gap_is_direct": true, "least_direct_gap_eV": 4.77, "density_g_per_cm3": 3.52, "volume_Å3_per_atom": 11.47, "magnetic_order": "none", "dimensions_of_bonding": 3, "is_polar": false, "nearest_neighbours_Å": {"Si–O": 1.65, "Sc–O": 2.1, "Ca–O": 2.39}, "neighbours": {"Ca": "8 O (4 at 2.39 and 4 at 2.53 Å)", "Sc": "6 O at 2.10 Å [ScO₆ octahedron]", "Si": "4 O at 1.65 Å [SiO₄ tetrahedron, angles 102 to 113°]", "O": "1 Si at 1.65 Å, 1 Sc at 2.10 Å (Si–O–Sc 132°) and 2 Ca at 2.39 and 2.53 Å"}, "shortest_distances_of_other_pairs_Å": {"Ca–Si": 3.06, "Ca–Sc": 3.42, "Sc–Si": 3.42, "Ca–Ca": 3.75, "Si–Si": 3.75}, "lowest_mixture_of_other_formulas": [{"formula": "CaSiO3", "space_group": "P-1", "share_of_atoms": 0.75, "formation_energy_eV_per_atom": -3.277, "structure_is_from": "the Materials Project"}, {"formula": "Sc2O3", "space_group": "Ia-3", "share_of_atoms": 0.25, "formation_energy_eV_per_atom": -3.857, "structure_is_from": "the Materials Project"}], "energy_above_that_mixture_meV_per_atom": -41}, "measured": ["Measured at an unlisted temperature: a = 12.250 Å (Quartieri, American Mineralogist, 2006; COD 9010068). The relaxed volume is 0.2% smaller. In the measured cell, the relaxed fractional coordinates put every atom within 0.01 Å of its measured place.", "The measured lowest 4f–5d absorption of dilute Ce³⁺ in this crystal is 2.77 eV (assessed by Dorenbos, Journal of Materials Chemistry C, 2023).", "The measured Stokes shift of dilute Ce³⁺ in this crystal is 0.34 eV (assessed by Dorenbos, Journal of Materials Chemistry C, 2023).", "The measured higher 5d–4f emission band of dilute Ce³⁺ in this crystal is 2.43 eV, from the absorption and Stokes shift (assessed by Dorenbos, Journal of Materials Chemistry C, 2023).", "Measured: volume 11.40 Å³/atom (diffraction).", "Measured: volume 11.49 Å³/atom (diffraction)."], "structure": {"cell": {"a": 12.242}, "sites": [["Ca", "24c", 0.125, 0, 0.25], ["Sc", "16a", 0, 0, 0], ["Si", "24d", 0.375, 0, 0.25], ["O", "96h", 0.0402, 0.0504, 0.6586]], "relaxed_in": "r²SCAN", "before_relaxation": {"source": "a measured one from the Crystallography Open Database", "space_group": "Ia-3d", "cell": {"a": 12.25}, "sites": [["Ca", "24c", 0.125, 0, 0.25], ["Sc", "16a", 0, 0, 0], ["Si", "24d", 0.375, 0, 0.25], ["O", "96h", 0.04, 0.0501, 0.6589]]}}, "notes_on_the_results": {"notes": ["Through its 8 O, Ca shares edges with 4 Ca, 4 Sc and 2 Si, and corners with 4 Si. Through its 6 O, Sc shares edges with 6 Ca, and corners with 6 Si. Through its 4 O, Si shares edges with 2 Ca, and corners with 4 Ca and 4 Sc.", "The formation energy is relative to fcc Ca, hcp Sc (ferromagnetic in r²SCAN, unlike the real metal; the moments lower that metal by about 40 meV per Sc atom), diamond Si and O₂ molecules.", "The relaxed crystal is itself among the listed phases, one from the Materials Project, and the Materials Project or the COD lists a sample in its space group.", "No moments survive from a start with parallel spins.", "The band gap is direct, at Γ."]}, "run_times": {"relaxation_and_ground_state": ["The learned potential PET-MAD, first guess at the structure, which DFT may not use (80 atoms): 15 s on 4 vCPUs (AMD EPYC).", "r²SCAN single point, 2 runs (80 atoms): 15 s (4×4×4 k-mesh) and 20 s (3×3×3 k-mesh, spin-polarised) on 16 vCPUs (AMD EPYC).", "r²SCAN relaxation (80 atoms, 3×3×3 k-mesh, 4 steps): 17 s on 16 vCPUs (AMD EPYC).", "r²SCAN single point with band energies, 3 runs (80 atoms, 3×3×3 k-mesh): from 13 s (bands at 2 k-points) to 20 s (bands at 8 k-points) on 16 vCPUs (AMD EPYC), summing to 48 s.", "Together these used 28 vCPU-minutes."]}}